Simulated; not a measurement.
{"formula": "Hf3Fe2Pd2As4", "space_group": "Pm", "property": "magnetic ground state among collinear orders", "method": {"name": "r²SCAN", "program": "dft", "known_error": "On metals of V to Ni other than oxides and halides in our tests, it told rightly whether a magnet has a net moment or is an antiferromagnet in 82 of 96, made strong magnets' net moments 14% too large on average, and gave moments to 13 of 22 that have no magnetic order. Its competing phases and elements may have used any of our builds. Put on one zero, their energies agreed within 0.13 meV per atom in nine of ten, but about one magnetic run in fifty ended in another state."}, "notes": ["The moments are spins alone, and a site's is that within a sphere whose radius is about 0.4 of its atom's shortest bond.", "A label such as Hf1 counts that element's sites, in the structure's order.", "The values with spin–orbit coupling rest on a further run, with no atom moved and the spins started along c. All the others leave it out.", "Moments that are too large can reverse the polarisation's sign, as they do in iron.", "r²SCAN puts the magnetic metals Cr, Fe and Co too low in energy beside many of their compounds, so one that has been made can seem unstable, most of all where that element is among its competing phases.", "In our tests r²SCAN made most magnetic metals' net moments too large, a few by over half. A weak moment can be several times too large, and even a large one may not be real."], "caution": "Some of these results are doubtful; see the notes after them.", "structure": {"cell": {"a": 6.562, "b": 3.822, "c": 7.572, "beta": 88.61}, "sites": [["Hf", "1a", 0, 0, 0], ["Hf", "1a", 0.494, 0, 0.8637], ["Hf", "1b", 0.5859, 0.5, 0.4977], ["Fe", "1a", 0.4369, 0, 0.22], ["Fe", "1b", 0.6545, 0.5, 0.1349], ["Pd", "1a", 0.9008, 0, 0.6182], ["Pd", "1b", 0.202, 0.5, 0.7435], ["As", "1a", 0.2936, 0, 0.5287], ["As", "1a", 0.8076, 0, 0.3027], ["As", "1b", 0.2744, 0.5, 0.082], ["As", "1b", 0.7853, 0.5, 0.8241]], "relaxed_in": "r²SCAN", "starting_structure": "a calculated one from the Open Quantum Materials Database"}, "values": {"magnetic_order": "ferromagnetic", "kind_of_order_is_decided_in_this_method": true, "net_moment_μB_per_formula_unit": 4.13, "magnetisation_T": 0.25, "site_moments_μB": {"Hf1": -0.06, "Hf2": -0.14, "Hf3": -0.12, "Fe1": 2.44, "Fe2": 2.46}, "spin_polarisation_at_fermi_level_percent": -48, "with_spin_orbit": {"sizes_of_spin_moments_μB": {"Fe": 2.44}, "net_spin_moment_μB_per_formula_unit": 4.13}, "without_it_on_the_same_k_points": {"sizes_of_spin_moments_μB": {"Fe": 2.45}, "net_spin_moment_μB_per_formula_unit": 4.12}, "list_of_orders": [{"order": "parallel spins", "energy_meV_per_magnetic_atom": 0}, {"order": "spins opposed in none of the Fe1–Fe2 pairs at 2.46 Å, none at 5.53 Å and half at 7.36 Å", "energy_meV_per_magnetic_atom": 17.2}, {"order": "spins opposed in none of the Fe1–Fe2 pairs at 2.46 Å, all at 5.53 Å and none at 7.36 Å", "energy_meV_per_magnetic_atom": 18.9}, {"order": "spins opposed in none of the Fe1–Fe2 pairs at 2.46 Å, none at 5.53 Å and all at 7.36 Å", "energy_meV_per_magnetic_atom": 27}, {"order": "spins opposed in all of the Fe1–Fe2 pairs at 2.46 Å, none at 5.53 Å and all at 7.36 Å", "energy_meV_per_magnetic_atom": 420}]}, "ground_state": {"method": "r²SCAN", "program": "dft", "energy_above_hull_meV_per_atom": 40}, "notes_on_the_results": {"notes": ["By their coarse meshes of k-points, the list's energies can be several meV off.", "The polarisation is averaged over about 0.1 eV, and is negative since it favours the minority spin.", "This is the lowest state found from 14 collinear starts. The list's distances and energies, per Fe, are from rougher runs with fewer k-points, on the structure relaxed from parallel spins. With the two compared states relaxed and with the full k-points, the best other state of short period (spins opposed in none of the pairs at 2.46 Å, all at 5.53 Å and none at 7.36 Å) lies 17.6 meV per Fe higher. An order that turns over less often, as with two layers up and two down, or unevenly, as with one spin in four, lies closer to parallel spins, at +15.8 meV per Fe with the full k-points, but isn't counted as the best other state. The list leaves out further states, from +42 up."]}}